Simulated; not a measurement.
{"formula": "CeZn3As3", "space_group": "Ama2", "property": "effective masses", "method": {"name": "r²SCAN without spin–orbit coupling or phonons, as the bare bands' conductivity masses, averaged over each edge's carriers at 300 K", "program": "The DFT code and BoltzTraP2 26.3.1", "known_error": "We have no test on magnets or on bands as narrow as its holes', whose masses depend strongly on the functional, and whose real carriers often hop as small polarons."}, "notes": ["A carrier's mass is the harmonic mean over directions.", "The distance to the next band is the least at one k-point, among the states within 0.1 eV of the edge.", "The moments are held in their order, which a real crystal may have lost at 300 K. Another order, even of nearly the same energy, can halve or double a heavy mass.", "Values are capped at 50 mₑ. A heavier mass is only rough, and the interpolation's noise can make it far too light.", "The remaining notes are on the crystal's structure and ground state.", "r²SCAN leaves the 4f electron of trivalent Ce at the Fermi level, which can make an insulator a metal. A partly filled 4f shell has several states in r²SCAN, and a calculation can end in one that is up to 0.1 eV per atom above the lowest.", "In our tests on intermetallic compounds and pnictides of trivalent Ce, HSE06 narrowed the gap in over a third, and widened it in most others. So the gap in r²SCAN can be too wide as well as too narrow.", "r²SCAN can choose the wrong magnetic order, or give one to a crystal that really has none."], "caution": "Some of these results are doubtful; see the notes after them.", "values": {"electron_mass_mₑ": 0.64, "electron_masses_by_direction_mₑ": {"along b": 0.48, "along c": 0.64, "along a": 0.94}, "electron_density_of_states_mass_mₑ": 1.0, "effective_density_of_conduction_states_at_300_K_per_cm3": 2.7e+19, "distance_to_the_next_conduction_band_of_its_spin_eV": 0.0, "hole_mass_mₑ": 38, "hole_masses_by_direction_mₑ": {"along c": 16, "along b": "over 50", "along a": "over 50"}, "hole_density_of_states_mass_mₑ": 15, "effective_density_of_valence_states_at_300_K_per_cm3": 1.5e+21, "distance_to_the_next_valence_band_of_its_spin_eV": 0.0}, "structure": {"cell": {"a": 20.51, "b": 7.232, "c": 4.162}, "sites": [["Ce", "4a", 0, 0, 0], ["Zn", "4b", 0.25, 0.1947, 0.4159], ["Zn", "8c", 0.1306, 0.3318, 0.0058], ["As", "4b", 0.25, 0.3635, 0.9107], ["As", "8c", 0.0884, 0.166, 0.5026]], "relaxed_in": "r²SCAN", "starting_structure": "a calculated one, made by putting other elements into a structure from the Materials Project or the Crystallography Open Database and relaxing it with the learned potential PET-OMat"}, "ground_state": {"method": "r²SCAN", "program": "dft", "energy_above_hull_meV_per_atom": 0, "magnetic_order": "antiferromagnetic", "kind_of_order_is_decided_in_this_method": false}, "notes_on_the_results": {"notes": ["Holes: 16.2 mₑ along c, 92 along b and 190 along a, with a harmonic mean of 38.4. Their density-of-states mass, with all bands and valleys, is 15.5 mₑ. At the edge's own wavevector, the next band of its spin lies 0.01 eV lower. Among the states within 0.1 eV of the edge, that vertical distance falls to zero.", "The conduction band may be cerium's 4f, which r²SCAN misplaces.", "The magnetic cell is twice as large as the crystal's primitive cell. That folds the bands, so the next band can be the same one, brought from another wavevector.", "The remaining notes are on the crystal's structure and ground state.", "The magnetic order is undecided, since the lowest states are too close to rank with confidence.", "The gap depends on the order: in r²SCAN and on the same k-points, another state, with a net moment of 1.0 μB per formula unit, has a gap that is 0.08 eV narrower."]}, "run_times": {"this_property": ["r²SCAN single point with band energies, 6 runs (28 atoms, 96 k-points, spin-polarised): from 1.7 min (bands at 27 k-points) to 11 min (bands at 320 k-points) on 16 vCPUs (Intel Xeon), summing to 38 min.", "BoltzTraP2, band interpolation and Boltzmann transport (28 atoms, 28 bands, 363 irreducible k-points): 19 s on 4 vCPUs (AMD EPYC).", "Together these used 10 vCPU-hours."]}}